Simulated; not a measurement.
{"formula": "Pb6LaO7Br", "space_group": "Cmcm", "property": "Bader charges", "method": {"name": "r²SCAN+rVV10, with Bader's analysis of the density", "program": "our DFT code", "known_error": "In our tests on over 100 crystals, our DFT code's and VASP's mean charges of an element differed by 0.01 e in the median, and by about 0.3 e at most, in perchlorates, where our DFT code's match a calculation with all the electrons."}, "notes": ["Sites are numbered by element in the order of the structure's list, and are given only where an element's atoms differ by 0.05 e or more.", "A Bader charge is not an oxidation state: in a salt it's usually smaller, and in an alloy it also counts how the atoms share the space.", "Our own script averages the atoms' charges, and gives any maximum of the density on a bond between two like atoms of a non-metal or metalloid to those atoms.", "The values leave out spin–orbit coupling.", "The remaining notes are on the crystal's structure and ground state.", "The gap in r²SCAN+rVV10 is typically 20 to 30% too narrow, by our tests.", "With spin–orbit coupling a gap in r²SCAN+rVV10 is usually too narrow, so it needn't be nearer the real one than the gap without."], "caution": "The crystal's structure or ground state is in some doubt; see the notes after the results.", "values": {"mean_charges_e": {"Pb": 1.23, "La": 2.21, "O": -1.27, "Br": -0.72}, "charges_of_unlike_sites_e": {"Pb1": 1.18, "Pb2": 1.26, "Pb3": 1.26}, "mean_basin_volumes_Å3": {"Pb": 25.9, "La": 18.2, "O": 14.6, "Br": 36.9}}, "structure": {"cell": {"a": 9.592, "b": 15.97, "c": 8.158}, "sites": [["Pb", "8f", 0, 0.2346, 0.011], ["Pb", "8g", 0.2086, 0.6044, 0.25], ["Pb", "8g", 0.2401, 0.8658, 0.25], ["La", "4a", 0, 0, 0], ["O", "4c", 0, 0.8089, 0.25], ["O", "8g", 0.1548, 0.9913, 0.25], ["O", "16h", 0.1523, 0.1331, 0.0297], ["Br", "4b", 0, 0.5, 0]], "relaxed_in": "r²SCAN+rVV10", "starting_structure": "a measured one from the Crystallography Open Database"}, "ground_state": {"method": "r²SCAN+rVV10", "program": "our DFT code", "energy_above_hull_meV_per_atom": 0, "magnetic_order": "none"}, "notes_on_the_results": {"notes": ["The remaining notes are on the crystal's structure and ground state.", "The ground state's band edges weren't searched for again with spin–orbit coupling, so its gap with that may be too wide."]}, "run_times": {"this_property": ["Our DFT code, r²SCAN+rVV10 single point with Bader charges (30 atoms, 72 k-points): 29 s on 16 vCPUs (AMD EPYC)."]}}